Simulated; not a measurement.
{"formula": "HoAgS2", "space_group": "P4_12_12", "property": "refractive index and optical absorption", "method": {"name": "r²SCAN by independent particles, moved to HSE06's gap, without excitons, local fields, phonons or spin–orbit coupling", "program": "our DFT code", "known_error": "We have no test with 4f electrons held in the core, and in our tests on 54 other crystals with direct gaps over 1.2 eV, it missed the refractive index measured below the gap by 3% on average."}, "notes": ["The 4f electrons of Ho are held in the core, so every transition from or to them is missing, and the real crystal can absorb light below these onsets.", "The onsets share the error of HSE06's gap. In our tests on 80 compounds of Cu or Ag, HSE06 missed the measured gap by 0.35 eV on average, and was usually too narrow.", "The remaining notes are on the crystal's structure and ground state.", "Ho is calculated as trivalent, with its 4f electrons held in the core, so their moment and levels are left out. Its PAW file is pslibrary's, regenerated with an added f projector that was set by agreement with VASP.", "r²SCAN puts Cu's and Ag's filled d levels too high, so such a compound's gap is typically 0.6 to 1.1 eV too narrow, and can close."], "structure": {"cell": {"a": 7.6, "c": 12.378}, "sites": [["Ag", "8b", 0.0165, 0.2612, 0.1863], ["Ho", "8b", 0.001, 0.2502, 0.628], ["S", "8b", 0.0187, 0.2312, 0.8492], ["S", "8b", 0.0226, 0.2722, 0.4074]], "relaxed_in": "r²SCAN", "starting_structure": "a measured one from the Crystallography Open Database"}, "values": {"refractive_index_at_long_wavelengths": 2.52, "electronic_permittivity": 6.33, "refractive_index_at_589_nm": 2.68, "refractive_index_at_589_nm_by_polarisation": {"across c": 2.71, "along c": 2.64}, "birefringence_at_long_wavelengths": 0.053, "birefringence_at_589_nm": 0.067, "abbe_number": null, "onset_of_direct_absorption_at_1_per_μm_eV": 2.93, "onset_above_band_gap_eV": 0.32, "onset_of_direct_absorption_at_10_per_μm_eV": 3.49, "direct_absorption_at_589_nm_per_μm": 0, "efficiency_of_an_ideal_solar_cell_0.5_μm_thick_by_direct_absorption_percent": 5.4}, "ground_state": {"method": "r²SCAN", "program": "our DFT code", "energy_above_hull_meV_per_atom": 0, "magnetic_order_without_4f_moments": "none"}, "notes_on_the_results": {"notes": ["Every transition is moved up by 0.59 eV, which makes the least direct gap 2.64 eV, as in HSE06. That is also its band gap, to within 0.02 eV.", "The transition across r²SCAN's least direct gap, at Γ, is weak: its Kane energy 2|p|²/m is 0.04 eV, as a mean over polarisations (0.06 across c and 0.00 along c). That is summed over the 3 transitions within about 0.03 eV of the lowest. The first transition at that point whose mean Kane energy is 1 eV or more lies 0.78 eV higher.", "The polarisations' onsets lie close together: their spread, from where one reaches 1 per μm to where all do, is 0.01 eV.", "Up to 10 eV, the mean ε₂, smoothed by 0.1 eV, has peaks of 9.9 at 4.7 eV and 8.0 at 6.6 eV.", "The mean index rises by 0.1528 from 656 to 486 nm, for an Abbe number of 11.0, which doesn't count, since the crystal absorbs at or near those wavelengths.", "Sunlight (AM1.5G) offers 4.9 mA/cm² above the band gap of 2.62 eV, of which a film 500 nm thick on a mirror, with no reflection at its front, absorbs 2.5. With only the radiative loss of a perfect absorber with that gap, a film's efficiency would be 5.4%.", "The remaining notes are on the crystal's structure and ground state.", "The crystal's relaxation began in space group P2_1 with 32 atoms in the primitive cell, and ended within 0.03 Å of the higher symmetry of space group P4_12_12."]}, "run_times": {"this_property": ["Our DFT code, HSE06 single point with band energies (32 atoms, 18 k-points, bands at 6 k-points): 7.7 min on 32 vCPUs (AMD EPYC).", "Our DFT code, r²SCAN single point with independent-particle optics (32 atoms, 24 k-points, 341 bands, k·p interpolation between the k-points): 75 s on 16 vCPUs (AMD EPYC).", "Our DFT code, r²SCAN single point with independent-particle optics (32 atoms, 24 k-points, 1 k-point for the optics, 93 empty bands): 41 s on 16 vCPUs (AMD EPYC).", "Together these used 4.6 vCPU-hours."]}}